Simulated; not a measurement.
{"formula": "MnFe3Co4", "space_group": "P4/mmm", "property": "magnetocrystalline anisotropy and orbital moments", "method": {"name": "r²SCAN with spin–orbit coupling, in the projected form, by second variation, summed by tetrahedra, without the spins' canting", "program": "dft", "known_error": "On 20 ferromagnetic metals in our tests, given their measured structures and orders, it had the measured easy direction for 16 and the anisotropy constant within a factor of two for 10, but another order can reverse its sign. r²SCAN has no unique form for spins that can tilt. On 60 random magnets with small cells, in the DFT code but with smearing, older PAW data and coarser k-meshes, the spin–orbit part in its multicollinear form, which we trust less, differed from the projected form's by a median of 21%, and had the other sign for 6."}, "notes": ["The anisotropy is for 0 K, and includes the dipolar energy. We haven't tested the orbital moments against measurements.", "An element's sites are numbered as they come in the structure.", "The remaining notes are on the crystal's structure and ground state.", "r²SCAN can give a metal moments that are too large, or that the real one lacks, and can choose the wrong order."], "values": {"anisotropy_constant_MJ_per_m3": -0.029, "anisotropy_energy_meV_per_magnetic_atom": -0.0021, "easy_plane_at_right_angles_to": "c", "direction_is_clear_of_the_k_point_error": true, "field_that_turns_it_out_of_the_plane_T": 0.03, "spin_magnetisation_T": 2.4, "orbital_moments_μB": {"spins along c": {"Mn": 0.014, "Fe1": 0.049, "Fe2": 0.05, "Fe3": 0.05, "Co": 0.062}, "spins along a": {"Mn": 0.014, "Fe1": 0.048, "Fe2": 0.051, "Fe3": 0.05, "Co": 0.062}}}, "structure": {"cell": {"a": 4.022, "c": 5.69}, "sites": [["Mn", "1a", 0, 0, 0], ["Fe", "1b", 0, 0, 0.5], ["Fe", "1c", 0.5, 0.5, 0], ["Fe", "1d", 0.5, 0.5, 0.5], ["Co", "4i", 0, 0.5, 0.2547]], "relaxed_in": "r²SCAN", "starting_structure": "a calculated one from the Alexandria database"}, "ground_state": {"method": "r²SCAN", "program": "dft", "energy_above_hull_meV_per_atom": 0, "magnetic_order": "ferromagnetic"}, "notes_on_the_results": {"notes": ["Spin–orbit coupling is added to the collinear state by second variation. In r²SCAN the spin moments within atomic spheres are Mn 3.34, Fe1 3.04, Fe2 3.08, Fe3 3.03, Co 1.85 μB. The magnetic atoms are taken to be those of Mn, Fe1, Fe2, Fe3 and Co.", "The spins lie in the plane at right angles to c. Along c they cost 0.0021 meV per magnetic atom more, so K = −0.0287 MJ/m³, to within about 0.0075 from the k-points and how they are summed.", "In meV per magnetic atom, the energy along a less that along c is made of −0.0014 from spin–orbit coupling in second variation with smearing, −0.0007 from removing the smearing and +0.0000 from the dipolar fields between the atoms (without a sample's shape). Half the change in each element's spin–orbit energy is Mn +0.0009, Fe −0.0014, Co −0.0008. That splits what two elements cause together equally between them, and would add up to the first part if second order were exact. The shares leave out what removing the smearing adds, so they are at best a rough guide to which element causes the anisotropy.", "Orbital moments are means over a site's atoms, projected on orthogonalised (Löwdin) atomic orbitals, in second variation, and positive where parallel to the atom's spin.", "As a magnet it has no easy axis, and so no magnetic hardness.", "The dipolar part is summed over the spin density of the run without spin–orbit coupling. It leaves out each atom's field on itself, taking an atom to be all the points that lie nearest to it.", "In its projected form, r²SCAN sees the spin density only along the direction that is being tested, so a tilt of the spins away from that direction has no exchange field. Symmetry lets the spins cant when they lie along some of these directions. The projected form leaves out the energy of that canting, which can exceed the whole anisotropy, and reverse its sign.", "The finest k-mesh has 4,536 points. The directions' energies are summed on it by tetrahedra, which have no smearing but converge more slowly with the k-mesh. The density, the spin and orbital moments and the elements' shares have a Gaussian smearing of 0.1 eV. The PAW data and the cutoff, of 561 eV, are the defaults of the DFT code."]}, "run_times": {"this_property": ["r²SCAN single point (8 atoms, 567 k-points, spin-polarised): 63 s on 4 vCPUs (Intel Xeon).", "NumPy and SciPy, dipolar sum over the spin density: 5 s on 4 vCPUs (Intel Xeon).", "r²SCAN single point with force-theorem magnetic anisotropy, continued from the converged state (8 atoms, 567 k-points, 4,536-point k-mesh for the non-self-consistent bands, spin-polarised): 11 min on 4 vCPUs (Intel Xeon).", "Together these used 50 vCPU-minutes."]}}